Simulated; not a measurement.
{"formula": "Zr6MnBi2", "space_group": "P-62m", "property": "orbital make-up of the electronic states", "method": {"name": "r²SCAN, with Löwdin's projections of the states", "program": "our DFT code", "known_error": "In our tests on 61 crystals, our DFT code and VASP agreed within 0.05 eV on a centre and 1 point on a share nine times in ten, but another choice of orbitals often changes a share by 10 to 60% of itself, and typically moves a centre by 0.1 eV, or by 0.3 for an early metal's d and 0.7 for a metal's p."}, "notes": ["Our DFT code projects the states on free atoms' orbitals, made orthogonal by Löwdin's method, and our own script averages over energy, so counts and shares are approximate.", "A shell's centre is the mean energy of the middle 80% of its filled states, over all its element's atoms, and its marks are the means around their 10% and 90% points. Its count includes its share of the bonds, so a formally empty shell has one too.", "Energies are from the Fermi level, and states are counted down to −12 eV, or −17 for Zr 4d, Bi 6s and Bi 6p. A shell may have gaps between its marks, so its centre is a mean and needn't be a level. Weight in a distant band can pull a mark far out, and the centre too.", "Densities of states are of both spins, and are converged to about 5%, except beside narrow peaks and in dips. Those at the Fermi level are averaged over about 0.1 eV, so beside a steep edge they take in its tail.", "The rest of the states lies in shells that aren't named, such as most elements' outer s, or in no orbital, as between the atoms. Most metals' empty p shells aren't projected on, so their neighbours' counts and shares take in part of that weight.", "These states are calculated without spin–orbit coupling, which would split Bi 6p.", "The remaining notes are on the crystal's structure and ground state.", "r²SCAN can give a metal moments that are too large, or that the real one lacks, and can choose the wrong order."], "values": {"filled_shells": {"Zr 4d": {"electrons_per_atom": 3.1, "centre_eV": -1.59, "lower_mark_eV": -3.9, "upper_mark_eV": -0.3}, "Mn 3d": {"electrons_per_atom": 5.7, "centre_eV": -2.58, "lower_mark_eV": -3.3, "upper_mark_eV": -0.8}, "Bi 6s": {"electrons_per_atom": 1.6, "centre_eV": -11.75, "lower_mark_eV": -12.2, "upper_mark_eV": -9.9}, "Bi 6p": {"electrons_per_atom": 3.6, "centre_eV": -3.49, "lower_mark_eV": -4.9, "upper_mark_eV": -1.5}}, "states_at_the_fermi_level_per_eV_per_atom": 0.55, "mean_states_per_eV_per_atom_in_ranges_from_the_fermi_level": {"−1.5 to 0 eV": 1.06, "−0.3 to 0 eV": 0.75, "0 to 0.3 eV": 0.58, "0 to 1.5 eV": 0.81}, "shares_at_the_fermi_level_percent": {"Zr 4d": 81, "Mn 3d": 9, "Bi 6p": 2, "the rest": 8}, "states_at_the_fermi_level_per_eV_per_atom_of_its_element": {"Zr 4d": 0.67, "Mn 3d": 0.45, "Bi 6s": 0.004, "Bi 6p": 0.061}}, "structure": {"cell": {"a": 7.86, "c": 3.814}, "sites": [["Zr", "3f", 0.3935, 0, 0], ["Zr", "3g", 0.7616, 0, 0.5], ["Mn", "1a", 0, 0, 0], ["Bi", "2d", "1/3", "2/3", 0.5]], "relaxed_in": "r²SCAN", "starting_structure": "a calculated one from the Materials Project"}, "ground_state": {"method": "r²SCAN", "program": "our DFT code", "energy_above_hull_meV_per_atom": 0, "magnetic_order": "antiferromagnetic"}, "notes_on_the_results": {"notes": ["Within 1.5 eV of the Fermi level the density of states, per eV and atom and averaged over about 0.1 eV, is highest (1.39) at −1.45 eV. It stays above half of that from −1.88 to −0.08 eV, which reaches beyond those 1.5 eV. Within 1.5 eV of the Fermi level it is lowest (0.52) at +0.05 eV."]}, "run_times": {"this_property": ["Our DFT code, r²SCAN single point with density of states (18 atoms, 135 k-points, 765-point k-mesh for the density of states, spin-polarised): 2.5 min on 16 vCPUs (AMD EPYC)."]}}